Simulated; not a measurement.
{"formula": "ScPtP", "space_group": "P-62m", "property": "relaxed structure and formation energy", "method": {"name": "r²SCAN", "program": "our DFT code", "known_error": "On compounds other than oxides and halides in our tests, it missed measured formation enthalpies by 0.06 eV per atom and volumes by 1.6% on average. Its competing phases and elements may have used any of our builds. Put on one zero, their energies agreed within 0.13 meV per atom in nine of ten, but about one magnetic run in fifty ended in another state."}, "notes": ["A learned potential took the relaxation's first steps, and DFT finished it. No distortion of lower symmetry was looked for, except any that an order of spins or orbitals brings, so the crystal may be unstable against one.", "The values with spin–orbit coupling rest on a further run, with no atom moved. All the others leave it out. In our tests on six compounds, our DFT code and VASP differed by 0.01 eV per atom on average in the coupling's effect on the formation energy.", "The hull is built from a list of measured and predicted phases of these elements, in the same method. Most of those were relaxed by a learned potential and then loosely by DFT, which in a few left the potential's cell as it was.", "In our tests the cohesive energies of 22 transition metals missed by 0.4 eV per atom on average, and a compound carries its elements' errors in proportion.", "The states at the Fermi level are averaged over about 0.1 eV.", "A label such as P1 counts that element's sites, in the structure's order.", "The formation energy is relative to hcp Sc (ferromagnetic in r²SCAN, unlike the real metal; the moments lower that metal by about 40 meV per Sc atom), fcc Pt and black P (measured enthalpies usually start from red P or else from white P, which lies higher)."], "values": {"formation_energy_eV_per_atom": -1.335, "energy_above_hull_meV_per_atom": 21, "cohesive_energy_eV_per_atom": 5.7, "band_gap_eV": 0.0, "states_at_fermi_level_per_eV_per_atom": 0.13, "unenhanced_sommerfeld_coefficient_mJ_per_K2_per_mol_of_atoms": 0.31, "density_g_per_cm3": 9.44, "volume_Å3_per_atom": 15.89, "magnetic_order": "none", "formation_energy_with_spin_orbit_eV_per_atom": -1.315, "band_gap_with_spin_orbit_eV": 0.0, "states_at_fermi_level_with_spin_orbit_per_eV_per_atom": 0.16, "dimensions_of_bonding": 3, "is_polar": false, "nearest_neighbours_Å": {"Pt–P": 2.42, "Sc–P": 2.65}, "neighbours": {"Sc": "5 P (1 at 2.65 and 4 at 2.77 Å), 6 Pt (2 at 2.87 and 4 at 3.02 Å) and 4 Sc at 3.47 Å", "Pt": "4 P (2 at 2.42 and 2 at 2.62 Å), 6 Sc (2 at 2.87 and 4 at 3.02 Å) and 2 Pt at 3.10 Å [PtP₄ tetrahedron, angles 94 to 115°]", "P1": "6 Pt at 2.62 Å and 3 Sc at 2.65 Å [PPt₆Sc₃ tricapped trigonal prism]", "P2": "3 Pt at 2.42 Å and 6 Sc at 2.77 Å [PPt₃Sc₆ tricapped trigonal prism]"}, "lowest_mixture_of_other_formulas": [{"formula": "ScP", "space_group": "Fm-3m", "share_of_atoms": 0.476, "formation_energy_eV_per_atom": -1.693, "structure_is_from": "the Materials Project"}, {"formula": "ScPt3", "space_group": "Pm-3m", "share_of_atoms": 0.381, "formation_energy_eV_per_atom": -1.119, "structure_is_from": "the Materials Project"}, {"formula": "PtP2", "space_group": "Pa-3", "share_of_atoms": 0.143, "formation_energy_eV_per_atom": -0.794, "structure_is_from": "the Materials Project"}], "energy_above_that_mixture_meV_per_atom": 11}, "structure": {"cell": {"a": 6.571, "c": 3.824}, "sites": [["Sc", "3f", 0.4026, 0, 0], ["Pt", "3g", 0.7278, 0, 0.5], ["P", "1a", 0, 0, 0], ["P", "2d", "1/3", "2/3", 0.5]], "relaxed_in": "r²SCAN", "before_relaxation": {"source": "a calculated one from the Open Quantum Materials Database", "space_group": "P-62m", "cell": {"a": 6.591, "c": 3.842}, "sites": [["Sc", "3f", 0.4037, 0, 0], ["Pt", "3g", 0.73, 0, 0.5], ["P", "1a", 0, 0, 0], ["P", "2d", "1/3", "2/3", 0.5]]}}, "notes_on_the_results": {"notes": ["Through its 5 P, Sc shares edges with 6 Sc and 6 Pt, and corners with 10 Sc (Sc–P–Sc 120 to 138°) and 6 Pt. Through its 4 P, Pt shares edges with 6 Sc and 2 Pt, and corners with 6 Sc and 10 Pt (Pt–P–Pt 94 to 140°).", "The crystal lies 21 meV per atom above another structure of this formula, one from the Materials Project in space group Pnma. That structure has a formation energy of −1.355 eV per atom and 15.8 Å³ per atom, and is listed with 12 atoms in its primitive cell. On its own mesh of k-points, that structure's gap is zero in r²SCAN. The Materials Project or the COD lists a sample in that space group.", "No lower state came from starting with parallel spins.", "It has no gap, as the valence and conduction bands overlap, by at least 0.32 eV.", "With spin–orbit coupling it has no gap, as the valence and conduction bands overlap by at least 0.27 eV. Without it there is none, as they overlap by at least 0.32 eV. The two overlaps come from different k-points, so a change in them needn't all be the coupling's."]}, "run_times": {"relaxation_and_ground_state": ["The learned potential PET-MAD, first guess at the structure, which DFT may not use (9 atoms): 11 s on 4 vCPUs (AMD EPYC).", "Our DFT code, r²SCAN single point, 5 runs (9 atoms): from 6 s (243 k-points, light settings) to 15 s (243 k-points, spin-polarised, light settings) on 4 vCPUs, summing to 50 s.", "Our DFT code, r²SCAN relaxation, 2 runs (9 atoms): 13 s (200 k-points, 6 steps) and 27 s (360 k-points, 4 steps) on 4 vCPUs.", "Our DFT code, r²SCAN single point with band energies, 3 runs (9 atoms, 360 k-points): from 14 s (bands at 14 k-points) to 28 s (bands at 144 k-points) on 4 vCPUs (Intel Xeon), summing to 65 s.", "Our DFT code, r²SCAN single point with band energies (9 atoms, 360 k-points, bands at 440 k-points): 13 s on 16 vCPUs (AMD EPYC).", "Our DFT code, r²SCAN single point with density of states (9 atoms, 200 k-points, 1,600-point k-mesh for the density of states): 15 s on 4 vCPUs (Intel Xeon).", "Our DFT code, r²SCAN+SOC single point with density of states (9 atoms, 200 k-points, 1,600-point k-mesh for the density of states): 40 s on 16 vCPUs (Intel Xeon).", "Our DFT code, r²SCAN+SOC single point with band energies (9 atoms, 200 k-points, bands at 11 k-points): 10 s on 16 vCPUs (Intel Xeon).", "Together these used 29 vCPU-minutes."]}}